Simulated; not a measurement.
{"formula": "HfTiN2", "space_group": "P4/mmm", "property": "surface energy and work function", "of": {"face": "(0 0 1)", "terminations": ["TiN, with HfN at 2.20 Å beneath it as cut", "HfN, with TiN at 2.20 Å beneath it as cut"]}, "method": {"name": "r²SCAN on a slab", "program": "dft", "known_error": "In our r²SCAN tests, work functions were 0.2 eV too low on average and up to 0.7 (37 faces of 16 crystals), and five elements' mean surface energies within 21% of measurement; compounds' are untested."}, "notes": ["The surface stress is rough: in our test on one face of a metal, it went from 0.8 to 1.9 N/m with the mesh and the thickness.", "The cut breaks 41.2 Hf–Ti (3.11 Å), 10.3 Hf–N (2.20 Å) and 10.3 Ti–N (2.20 Å) bonds per nm², for the two new faces together.", "The slab's two sides differ, so its energy and stress are their means, and any pair of numbers is in the order of the terminations.", "The slab is bare and stoichiometric. A learned potential (PET-OMat) chose its cut and starting positions, from which r²SCAN relaxed it, with its middle held. A reconstruction may have been missed, and no other thickness was tried.", "The values leave out spin–orbit coupling."], "structure": {"cell": {"a": 3.116, "c": 4.395}, "sites": [["Hf", "1a", 0, 0, 0], ["Ti", "1d", 0.5, 0.5, 0.5], ["N", "1b", 0, 0, 0.5], ["N", "1c", 0.5, 0.5, 0]], "relaxed_in": "r²SCAN", "starting_structure": "an ordered model of a disordered alloy, made by putting other elements into a structure from the Materials Project or the Crystallography Open Database and relaxing it with the learned potential PET-OMat", "slab": {"atoms": 16, "thickness_A": 17.6, "surface_cell": {"a": 3.12, "b": 3.12, "gamma": 90.0}}}, "values": {"mean_surface_energy_J_per_m2": 1.63, "work_function_eV": [2.84, 2.14], "mean_tensile_surface_stress_averaged_over_directions_N_per_m": 4.2, "outer_atoms_move_out_from_slab_middle_A": [{"Ti": -0.13, "N": 0.03}, {"Hf": -0.11, "N": 0.07}]}, "ground_state": {"method": "r²SCAN", "program": "dft", "energy_above_hull_meV_per_atom": 46, "magnetic_order": "none"}, "notes_on_the_results": {"notes": ["The remaining notes are on the crystal's structure and ground state.", "Another structure of this formula, one from Alexandria in space group I4_1/amd, lies 6 meV per atom below the crystal."]}, "run_times": {"this_property": ["The learned potential PET-OMat, first guess at the structure, which DFT may not use (4 atoms): 10 s on 4 vCPUs (AMD EPYC).", "The learned potential PET-OMat, screening and relaxations of candidate slabs, 3 runs (at most 112 atoms): from 29 s (1 face) to 68 s (12 faces) on 16 vCPUs, summing to 2.2 min.", "r²SCAN relaxation in a fixed cell, 3 runs (cell with vacuum): from 10 s (16 atoms, 144 k-points, 5 steps) to 49 s (40 atoms, 54 k-points, 6 steps) on 16 vCPUs (AMD EPYC), summing to 79 s.", "r²SCAN single point, 3 runs: from 11 s (8 atoms, 2,457 k-points) to 40 s (40 atoms, 117 k-points, cell with vacuum) on 16 vCPUs (AMD EPYC), summing to 78 s.", "r²SCAN single point, 3 runs: from 14 s (4 atoms, 4,860 k-points) to 45 s (16 atoms, 324 k-points, cell with vacuum) on 4 vCPUs (AMD EPYC), summing to 90 s.", "Together these used 84 vCPU-minutes.", "These runs were for 3 cuts of its faces together."]}}